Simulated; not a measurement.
{"formula": "CaV2O6", "space_group": "C2/m", "property": "band gap's change with temperature", "method": {"name": "the non-adiabatic theory of Allen, Heine and Cardona, with r²SCAN's electrons and harmonic phonons from displaced atoms in a supercell", "program": "VASP 6.6.1, with our DFT code for the Born charges and the electronic permittivity; UPET 0.3.1 for the learned potentials; phonopy 4.13.0 to test the phonons; and our own scripts for the force constants, the longest polar waves and Fröhlich's estimate", "known_error": "In our tests on tetrahedral group IV, III–V and II–VI semiconductors, 12 slopes near 300 K were typically 12% off measurement, mostly too gentle, and 15 zero-point shifts 40% off (most against the values in Miglio et al., arXiv:2011.12765), mostly too large in size, but other crystals may err far more: in LiH the method missed nearly all of the gap's measured fall from 0 to 300 K."}, "notes": ["The phonons were calculated in one supercell, of 72 atoms and with one wave vector for its electrons, and interpolated to a mesh of 20×20×10, with a correction for longer polar waves.", "A broadening of the levels by 20 meV leaves the polar phonons' part of the slope unsure by about 20%, and usually too steep.", "Each shift, and each change of the cell, is from the static crystal, whose atoms are at rest. A band edge's shift is positive upward in energy. The edges' wave vectors are the ground state's, and a real or warm crystal may order its valleys otherwise. Excitons, spin–orbit coupling and the phonons' anharmonicity are left out.", "Fröhlich's binding, αħω, is what the field of the polar phonons alone would give a carrier at its band edge, and is only for comparison. Its mass is the square of the mean of √m over directions and over the edge's bands, a polar phonon's energy from the edge.", "A band edge's k is in the reciprocal vectors of the cell that is given.", "The remaining notes are on the crystal's structure and ground state.", "A crystal with this formula and space group has been made, but this one began from another, predicted structure, and needn't have the same arrangement of atoms.", "In our tests on thirteen oxides of pentavalent V, the gap in r²SCAN was from 13% narrower than the measured one to 30% wider, and more often wider."], "caution": "Some of these results are doubtful; see the notes after them.", "structure": {"cell": {"a": 9.358, "b": 3.579, "c": 7.126, "beta": 111.8}, "sites": [["Ca", "2a", 0, 0, 0], ["V", "4i", 0.1883, 0, 0.6384], ["O", "4i", 0.0308, 0, 0.6928], ["O", "4i", 0.3026, 0, 0.4349], ["O", "4i", 0.3318, 0, 0.8645]], "relaxed_in": "r²SCAN", "starting_structure": "a calculated one from the Alexandria database"}, "values": {"slope_at_300_K_meV_per_K": null, "zero_point_shift_meV": null, "shift_at_300_K_meV": null}, "ground_state": {"method": "r²SCAN", "program": "our DFT code", "energy_above_hull_meV_per_atom": 7, "band_gap_eV": 2.96, "magnetic_order": "none"}, "notes_on_the_results": {"notes": ["No value is given.", "In r²SCAN a phonon branch is imaginary or nearly so between the wave vectors that were calculated.", "Either the crystal is close to a distortion or the interpolation fails, and harmonic averages can't be trusted.", "The run's numbers follow all the same, and may be far off.", "Relaxed again for the vibrations, in the same cell, the atoms move by up to 0.03 Å.", "At a fixed lattice, zero-point motion moves the valence edge (at the zone-boundary point k = (0.5, 0.5, 0)) by +307 meV and the conduction edge (at the zone-boundary point k = (1, 0, 0)) by −295, and so the gap by −602.", "At 300 K these are +373, −390 and −763 meV.", "For comparison, the long-range field of polar phonons alone would bind a hole by 304 meV (α = 4, with ⟨√m⟩² = 3.5 electron masses), and an electron by 264 meV (α = 3.7, with ⟨√m⟩² = 2.8 electron masses).", "That is Fröhlich's αħω, with ε∞ = 4.7, ε₀ = 17.8 and a mean polar phonon of 73 meV.", "The phonons' mean energy is 50 meV.", "The atoms' root mean square displacements along one axis at 0 and 300 K are, in pm: O 6.0 and 10.8; Ca 5.2 and 11.0; V 3.9 and 8.5.", "The crystal distorts, or has imaginary modes at rest or under a slight strain, in the learned potential PET-OMAD, which relaxes the structure in place of DFT.", "The thermal expansion is left out, since in the learned potential PET-MAD, which relaxes the structure in place of DFT, the crystal's phonons, averaged over its pulls and pushes, have an imaginary mode of 66i cm⁻¹.", "It may be unstable, or turn so under a slight strain, but a potential can also invent such a mode.", "Without the expansion there are no totals.", "At a fixed lattice, the gap changes by −0.902 meV/K near 300 K.", "None of these shifts is settled.", "Halving that mesh moves the shifts at 0 and 300 K by 2 and 9 meV, and the slope by 0.02 meV/K.", "Some phonons come out imaginary or next to zero from the interpolation, and the imaginary ones are left out.", "A second run, in a wider supercell, could outlast the 20 hours that a run is given here.", "In VASP's runs for the vibrations, the gap between the wave vectors of the ground state's edges is 2.88 eV before any shift.", "The remaining notes are on the crystal's structure and ground state.", "The crystal lies 7 meV per atom above another structure of this formula, one from the Materials Project in space group C2/m too but 14% larger in volume."]}, "run_times": {"this_property": ["Our DFT code, r²SCAN single point (9 atoms, 100 k-points): 7 s on 4 vCPUs (AMD EPYC).", "Our DFT code, r²SCAN DFPT permittivity and Born charges with their ground state (9 atoms, 100 k-points, further k-points of its own for the field's response): 8 s on 16 vCPUs (AMD EPYC).", "The learned potential PET-OMAD, relaxation, and quasi-harmonic phonons in supercells (9-atom unit cell): 2.1 min on 4 vCPUs (AMD EPYC).", "The learned potential PET-MAD, relaxation, and quasi-harmonic phonons in supercells (9-atom unit cell): 2.2 min on 4 vCPUs (AMD EPYC).", "Our DFT code, r²SCAN single point with band energies, 6 runs (9 atoms, 100 k-points): from 6 s to 8 s (both of those: bands at 15 k-points) on 4 vCPUs (AMD EPYC), summing to 43 s."]}}